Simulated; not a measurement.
{"material": "amorphous SiO₂/largely crystalline HfO₂ with an oxide layer of 50% In and 50% Th", "family": "dipole layers between amorphous silica and largely crystalline hafnia", "design": {"dopant": "Th", "codopant": "In", "share": 50}, "added_cations_1e14_per_cm2": {"In": 3.63, "Th": 3.63}, "method": "Learned potentials made this structure. NEP89 quenched the two films, and PET-MAD relaxed them, and then, with every mass set to 25 u, melted the middle of the stack at 5000 K, held it at 3200 K for 4.5 ps, cooled it to 1400 K in 9 ps and then to 100 K, and relaxed it. r²SCAN at 500 eV (PAW, Γ point, dipole correction) then relaxed it for up to 12 steps, towards 0.12 eV/Å. Atoms tagged 0 stayed where the potentials put them, and those tagged 2 moved as one body. The undoped stacks' and crystalline oxides' values were calculated beforehand in the DFT code, with the same PAW files. A threshold shift is the vacuum step of a blank, which is the same stack with a layer of HfO₂, less this stack's.", "check_against_measurements": "This method missed its check: for six elements, differences between mean shifts were 0.32 V off, where 0.25 was allowed and predicting no change gives 0.44. That supports a large change's direction, and not its size. The other quantities are unchecked. No measured shift was compared for In. No measured shift was compared for Th.", "limits": "There is no silicon channel, gate metal or fixed charge, and the layer was put at the interface by hand. The potentials have no explicit long-range electrostatics. PET-MAD's energies favour large dipoles more than r²SCAN's do, so it probably exaggerates differences between layers. The slab's free faces can set its gap. The melt's height is fixed by an assumed volume for each oxide, which the added thickness mostly repeats.", "note": "This is one small glass. Its step scatters from glass to glass by 0.6 to 1.2 V, depending on the layer, so only the mean of many is a prediction. A state's shares are as the DFT code divides it among the atoms, and another division would give other shares.", "zero_of_the_shifts": "The blank only adds HfO₂ to HfO₂, which should shift nothing, yet its vacuum step lies 0.26 ± 0.05 V from that of the stack with no layer, for an unknown cause. So the zero of these shifts is unsure by about that much, and those from the blank were mostly more negative than the measured ones. This layer's mean shift is negative from the blank and positive from the stack with no layer, so the calculation doesn't show which way it moves a threshold.", "threshold_shift_of_all_cells_V": {"mean": -0.2, "standard_error": 0.065, "cells": 126, "mean_from_the_stack_with_no_layer": 0.063}, "r2SCAN": {"vacuum_step_hafnia_less_silica_eV": -1.744, "slab_gap_eV": 3.078, "highest_filled_state_shares": {"O": 0.94, "Si": 0.0, "Hf": 0.04, "Th": 0.01, "In": 0.01}, "lowest_empty_state_shares": {"O": 0.48, "Si": 0.01, "Hf": 0.38, "Th": 0.04, "In": 0.08}, "threshold_shift_V": 0.449, "largest_force_left_eV_per_angstrom": 0.027, "dopants": {"In": {"effective_coordination_number": 5.21, "oxygen_bond_angstrom": 2.149, "share_of_its_oxygens_on_Si": 0.25, "share_of_its_oxygens_on_Hf": 0.8}, "Th": {"effective_coordination_number": 4.85, "oxygen_bond_angstrom": 2.304, "share_of_its_oxygens_on_Si": 0.78, "share_of_its_oxygens_on_Hf": 0.28}}, "Si_O_Si_bridges": 37, "oxygens_on_one_Si": 22, "O_O_bonds": 0}, "structure_from_the_learned_potentials": {"cell_angstrom": [10.5, 10.5, 29.0], "elements": "O O Si O O O O Si O O O Si O O O Si O Si Si O O O O O O O Si O Si Si O O O Si O O Si O Si O Si O O O O Si O O Si O Si O O O O Si O O Si O O Si Si O O Si Si O Si Si O O O O Hf O O O O O O O O O Hf Hf O Hf Hf O O Hf O Hf O O O Hf O Hf Hf O O O O O O Hf Hf O O O Hf Hf O O Hf O Hf O O Hf O O O Hf O O O O Hf Hf O Hf O O O Hf O O O O Hf Hf O Th O O O O In O O O O Th In In O In O O O Th O Th", "tags": "1000100110000110010010110010011010101111100110011111001110000100111100112212111222122212111221121121212122212211121212112222122111122211211121211111111111111111111111", "positions_angstrom": [[6.313, 9.012, 9.817], [10.329, 9.98, 5.377], [3.38, 1.358, 6.08], [6.757, 5.049, 8.274], [0.907, 9.306, 9.749], [6.169, 8.656, 5.577], [4.841, 9.188, 7.759], [4.979, 0.092, 14.007], [4.059, 3.544, 12.534], [3.032, 5.545, 5.152], [8.821, 7.913, 5.453], [7.364, 7.682, 6.12], [7.902, 3.769, 6.305], [8.346, 7.509, 10.345], [3.445, 2.076, 10.497], [0.332, 0.782, 6.196], [10.494, 8.426, 7.485], [4.269, 2.023, 9.059], [10.331, 9.633, 8.575], [9.469, 2.91, 8.301], [9.554, 4.17, 10.799], [4.723, 3.605, 8.901], [5.5, 5.157, 10.767], [5.42, 0.902, 9.256], [10.488, 4.592, 6.597], [1.016, 7.548, 5.186], [8.904, 3.001, 9.873], [3.54, 8.05, 5.814], [9.413, 3.357, 6.741], [4.49, 5.284, 16.287], [10.483, 0.283, 12.572], [0.295, 0.471, 7.799], [9.204, 1.635, 10.682], [10.304, 8.426, 5.855], [3.556, 6.07, 12.782], [1.853, 0.997, 5.76], [2.323, 8.768, 10.378], [6.616, 8.674, 16.482], [3.795, 1.983, 12.111], [8.554, 1.871, 13.322], [9.04, 0.871, 12.121], [9.912, 2.078, 5.873], [6.963, 6.157, 5.817], [7.274, 3.243, 9.961], [1.284, 4.742, 9.165], [3.625, 4.202, 5.918], [1.872, 6.428, 7.318], [2.212, 8.994, 11.949], [7.728, 8.454, 9.215], [3.614, 9.659, 9.926], [6.117, 4.302, 9.54], [8.93, 9.358, 15.177], [3.558, 1.579, 7.687], [3.666, 2.724, 5.229], [6.984, 3.686, 14.408], [5.055, 9.802, 9.22], [6.425, 9.898, 14.205], [4.324, 0.111, 5.613], [2.386, 6.914, 5.834], [5.187, 4.408, 6.286], [7.48, 7.823, 7.72], [10.242, 4.774, 12.141], [4.714, 9.126, 6.158], [2.556, 3.998, 7.142], [2.639, 7.207, 10.093], [8.543, 3.185, 14.274], [7.376, 9.754, 15.554], [8.125, 10.073, 11.974], [6.7, 4.818, 6.663], [1.29, 4.928, 7.553], [9.49, 4.276, 13.516], [8.787, 9.704, 9.019], [6.334, 5.701, 23.784], [1.084, 8.455, 22.023], [2.442, 3.98, 14.03], [1.075, 5.728, 21.832], [2.674, 9.671, 20.098], [1.48, 0.223, 15.373], [1.51, 1.594, 17.834], [4.588, 8.457, 22.011], [4.586, 0.482, 21.826], [6.334, 0.451, 23.779], [2.491, 1.693, 13.037], [2.831, 5.703, 23.778], [9.836, 9.575, 22.321], [8.082, 1.738, 23.416], [9.879, 6.815, 20.027], [8.083, 6.987, 23.413], [1.194, 0.617, 19.594], [2.854, 4.698, 20.113], [4.364, 2.066, 17.755], [4.584, 1.74, 23.41], [4.582, 3.206, 22.021], [4.583, 0.869, 19.548], [6.348, 4.716, 20.087], [9.834, 8.14, 23.848], [0.513, 4.672, 17.862], [8.145, 0.659, 19.69], [6.332, 8.142, 23.835], [4.582, 5.364, 19.282], [4.583, 6.992, 23.405], [0.742, 9.567, 18.029], [6.331, 2.892, 23.845], [6.551, 1.742, 19.069], [1.08, 3.203, 22.02], [9.831, 5.698, 23.784], [8.09, 8.452, 22.023], [9.71, 8.341, 18.764], [9.829, 4.322, 22.313], [9.83, 2.89, 23.841], [1.628, 6.962, 18.771], [9.719, 4.32, 20.185], [8.185, 5.594, 19.849], [2.83, 4.323, 22.313], [0.954, 8.453, 14.15], [2.837, 8.142, 23.834], [1.351, 6.183, 16.784], [9.837, 0.45, 23.792], [1.693, 10.295, 13.346], [4.565, 9.878, 18.15], [2.831, 2.891, 23.84], [2.837, 9.575, 22.309], [8.089, 0.476, 21.835], [4.585, 5.727, 21.828], [7.704, 7.146, 18.74], [1.082, 1.739, 23.412], [2.838, 0.451, 23.777], [2.308, 8.03, 16.372], [7.34, 0.72, 16.257], [6.327, 9.835, 20.16], [0.368, 9.137, 15.934], [6.334, 4.324, 22.315], [8.08, 3.199, 22.021], [1.08, 6.989, 23.412], [9.908, 9.801, 20.245], [10.29, 6.363, 12.123], [8.081, 5.726, 21.831], [0.955, 5.395, 19.77], [4.803, 6.487, 15.247], [3.294, 5.506, 17.373], [1.079, 0.48, 21.831], [8.199, 9.654, 18.357], [6.34, 9.575, 22.31], [6.299, 8.653, 18.42], [4.93, 0.914, 12.554], [2.907, 5.174, 10.636], [4.772, 7.28, 18.977], [1.329, 4.276, 12.264], [1.579, 3.023, 15.476], [3.729, 9.544, 14.028], [2.887, 1.547, 16.307], [4.246, 4.022, 15.25], [10.189, 7.401, 16.917], [5.622, 4.822, 17.405], [8.923, 3.002, 15.862], [5.736, 5.31, 13.224], [3.013, 7.525, 14.273], [10.48, 2.735, 17.176], [4.7, 1.194, 15.199], [2.966, 8.52, 18.384], [2.863, 1.682, 20.017], [9.704, 1.692, 19.001], [7.198, 6.816, 13.115], [8.883, 8.053, 12.443], [1.861, 5.701, 14.9], [6.223, 2.489, 16.669]]}, "structure_after_r2SCAN": {"cell_angstrom": [10.5, 10.5, 29.0], "elements": "O O Si O O O O Si O O O Si O O O Si O Si Si O O O O O O O Si O Si Si O O O Si O O Si O Si O Si O O O O Si O O Si O Si O O O O Si O O Si O O Si Si O O Si Si O Si Si O O O O Hf O O O O O O O O O Hf Hf O Hf Hf O O Hf O Hf O O O Hf O Hf Hf O O O O O O Hf Hf O O O Hf Hf O O Hf O Hf O O Hf O O O Hf O O O O Hf Hf O Hf O O O Hf O O O O Hf Hf O Th O O O O In O O O O Th In In O In O O O Th O Th", "tags": "1000100110000110010010110010011010101111100110011111001110000100111100112212111222122212111221121121212122212211121212112222122111122211211121211111111111111111111111", "positions_angstrom": [[6.305, 8.971, 9.807], [10.329, 9.98, 5.377], [3.38, 1.358, 6.08], [6.757, 5.049, 8.274], [0.939, 9.297, 9.716], [6.169, 8.656, 5.577], [4.841, 9.188, 7.759], [4.787, -0.03, 13.82], [3.963, 3.437, 12.421], [3.032, 5.545, 5.152], [8.821, 7.913, 5.453], [7.364, 7.682, 6.12], [7.902, 3.769, 6.305], [8.352, 7.457, 10.303], [3.337, 2.03, 10.373], [0.332, 0.782, 6.196], [10.494, 8.426, 7.485], [4.281, 2.011, 9.031], [10.331, 9.633, 8.575], [9.469, 2.91, 8.301], [9.426, 4.15, 10.742], [4.723, 3.605, 8.901], [5.538, 5.136, 10.755], [5.421, 0.89, 9.26], [10.488, 4.592, 6.597], [1.016, 7.548, 5.186], [8.85, 2.953, 9.823], [3.54, 8.05, 5.814], [9.413, 3.357, 6.741], [4.24, 5.167, 16.104], [10.331, 0.113, 12.395], [0.295, 0.471, 7.799], [9.163, 1.574, 10.588], [10.304, 8.426, 5.855], [3.452, 6.003, 12.603], [1.853, 0.997, 5.76], [2.34, 8.685, 10.3], [6.387, 8.469, 16.182], [3.666, 1.902, 11.973], [8.432, 1.752, 13.182], [8.897, 0.76, 11.97], [9.912, 2.078, 5.873], [6.963, 6.157, 5.817], [7.216, 3.149, 9.897], [1.203, 4.719, 9.144], [3.625, 4.202, 5.918], [1.872, 6.428, 7.318], [2.163, 8.778, 11.892], [7.731, 8.437, 9.214], [3.629, 9.628, 9.96], [6.124, 4.279, 9.524], [8.696, 9.237, 14.926], [3.558, 1.579, 7.687], [3.666, 2.724, 5.229], [6.833, 3.598, 14.182], [5.059, 9.784, 9.227], [6.223, 9.766, 13.965], [4.324, 0.111, 5.613], [2.386, 6.914, 5.834], [5.187, 4.408, 6.286], [7.48, 7.823, 7.72], [10.17, 4.702, 12.065], [4.714, 9.126, 6.158], [2.556, 3.998, 7.142], [2.682, 7.163, 9.914], [8.384, 3.082, 14.098], [7.142, 9.604, 15.316], [7.966, 9.987, 11.823], [6.7, 4.818, 6.663], [1.29, 4.928, 7.553], [9.419, 4.146, 13.426], [8.792, 9.691, 9.026], [6.022, 5.445, 23.464], [0.772, 8.199, 21.704], [2.312, 3.814, 13.851], [0.764, 5.471, 21.512], [2.387, 9.412, 19.803], [1.249, 0.085, 15.155], [1.262, 1.381, 17.59], [4.276, 8.201, 21.692], [4.275, 0.226, 21.507], [6.023, 0.195, 23.46], [2.337, 1.588, 12.861], [2.52, 5.446, 23.458], [9.525, 9.319, 22.001], [7.771, 1.482, 23.097], [9.548, 6.563, 19.735], [7.771, 6.731, 23.094], [0.9, 0.376, 19.311], [2.53, 4.475, 19.816], [4.118, 1.916, 17.544], [4.272, 1.484, 23.091], [4.271, 2.949, 21.702], [4.305, 0.642, 19.256], [6.044, 4.463, 19.816], [9.522, 7.884, 23.529], [0.208, 4.494, 17.55], [7.873, 0.415, 19.383], [6.02, 7.886, 23.516], [4.276, 5.163, 19.059], [4.272, 6.736, 23.086], [0.444, 9.365, 17.762], [6.02, 2.636, 23.525], [6.31, 1.531, 18.784], [0.768, 2.946, 21.701], [9.519, 5.442, 23.464], [7.778, 8.196, 21.704], [9.411, 8.084, 18.462], [9.517, 4.066, 21.994], [9.519, 2.634, 23.522], [1.27, 6.782, 18.477], [9.409, 4.077, 19.866], [7.873, 5.343, 19.526], [2.519, 4.067, 21.994], [0.681, 8.347, 13.914], [2.526, 7.885, 23.515], [1.053, 5.998, 16.479], [9.526, 0.193, 23.473], [1.546, 10.187, 13.166], [4.277, 9.68, 17.822], [2.52, 2.635, 23.521], [2.525, 9.318, 21.99], [7.778, 0.22, 21.516], [4.273, 5.471, 21.508], [7.396, 6.925, 18.458], [0.77, 1.482, 23.093], [2.527, 0.194, 23.458], [2.021, 7.852, 16.1], [7.094, 0.545, 16.056], [6.026, 9.602, 19.844], [0.109, 9.008, 15.706], [6.022, 4.067, 21.996], [7.769, 2.942, 21.701], [0.769, 6.733, 23.093], [9.599, 9.534, 19.944], [10.257, 6.281, 12.097], [7.77, 5.47, 21.512], [0.642, 5.183, 19.453], [4.549, 6.405, 15.116], [2.998, 5.332, 17.147], [0.768, 0.224, 21.512], [7.918, 9.417, 18.055], [6.029, 9.318, 21.99], [6.013, 8.431, 18.101], [4.756, 0.776, 12.37], [2.869, 5.121, 10.537], [4.481, 7.074, 18.72], [1.235, 4.148, 12.105], [1.412, 2.868, 15.286], [3.535, 9.443, 13.932], [2.682, 1.357, 16.108], [4.076, 3.907, 15.068], [9.896, 7.222, 16.582], [5.372, 4.685, 17.21], [8.667, 2.858, 15.698], [5.662, 5.333, 13.146], [2.755, 7.412, 14.011], [10.267, 2.53, 16.911], [4.522, 1.099, 14.989], [2.698, 8.285, 18.092], [2.58, 1.415, 19.755], [9.459, 1.436, 18.749], [7.221, 6.726, 13.118], [8.87, 8.02, 12.403], [1.654, 5.552, 14.628], [5.998, 2.349, 16.441]]}, "run_times": ["melt and quench of 2 cells with the learned potential PET-MAD, 64 runs (166 atoms): 2,127 to 7,478 s each on 4 vCPUs (AMD EPYC, Intel Xeon).", "r²SCAN relaxation, 128 runs (166 atoms): 109 to 1,569 s each on 16 vCPUs (AMD EPYC, Intel Xeon).", "HSE06 single point, 4 runs (166 atoms): 486 to 1,029 s each on 16 vCPUs (AMD EPYC, Intel Xeon)."]}